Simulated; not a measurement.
{"formula": "AgHgAsS3", "space_group": "Cc", "property": "Seebeck coefficient against doping and temperature", "of": {"carriers": "holes"}, "method": {"name": "Boltzmann equation at a constant relaxation time, on r²SCAN's bands with spin–orbit coupling", "program": "The DFT code and BoltzTraP2 26.3.1", "known_error": "In our only tests with gaps over 1 eV in r²SCAN, on three oxides and TiCoSb, whose gaps reach 2.2 eV, it fell short of all 14 measured coefficients, typically by a third."}, "notes": ["BoltzTraP2 interpolated the bands from 250 k-points that symmetry leaves distinct, and misses further points near the edges by about 1 meV.", "Each mass is that of one parabolic band with as many holes and the same conductivity or Seebeck coefficient.", "The values without an axis are for grains of all orientations side by side. In so low a symmetry the axes are the conductivity's principal ones, which are found anew at each doping and temperature.", "While one sign of carrier conducts, the coefficient depends on how the relaxation time changes with energy, and not on its length. The second set of values has scattering in proportion to the density of states, which in doped crystals missed measurements by more, nearly always falling short, and sometimes had the wrong sign.", "Doping only moves the Fermi level in the static crystal's bands, which is crude at 10²¹ per cm³. Phonon drag and polarons are left out, and whether the crystal can be so doped or so heated isn't calculated.", "The remaining notes are on the crystal's structure and ground state.", "r²SCAN puts Cu's and Ag's filled d levels too high, so such a compound's gap is typically 0.6 to 1.1 eV too narrow, and can close."], "caution": "Some of these results are doubtful; see the notes after them.", "values": {"net_doping_per_cm3": [1e+18, 1e+19, 1e+20, 1e+21], "seebeck_coefficient_microvolt_per_K": {"300 K": [602, 405, 222, 86], "600 K": [715, 517, 322, 143], "900 K": [765, 569, 372, 182]}, "seebeck_coefficient_with_scattering_by_density_of_states_microvolt_per_K": {"300 K": [507, 310, 126, 17], "600 K": [625, 427, 233, 72], "900 K": [670, 495, 299, 120]}, "seebeck_coefficient_by_axis_microvolt_per_K": {"best conducting": {"300 K": [610, 414, 233, 92], "600 K": [720, 522, 326, 140], "900 K": [761, 564, 366, 172]}, "second": {"300 K": [593, 396, 208, 65], "600 K": [699, 501, 306, 133], "900 K": [755, 559, 362, 176]}, "third": {"300 K": [590, 394, 211, 93], "600 K": [728, 531, 337, 172], "900 K": [796, 604, 407, 224]}}, "conductivity_over_relaxation_time_1e18_per_ohm_m_s": {"300 K": [0.02, 0.2, 1.8, 12], "600 K": [0.012, 0.12, 1.2, 9.3], "900 K": [0.0088, 0.087, 0.86, 7.4]}, "conductivity_over_relaxation_time_by_axis_1e18_per_ohm_m_s": {"best conducting": {"300 K": [0.032, 0.32, 3.0, 22], "600 K": [0.021, 0.21, 2.0, 17], "900 K": [0.015, 0.15, 1.5, 13]}, "second": {"300 K": [0.019, 0.19, 1.7, 8.7], "600 K": [0.01, 0.1, 0.98, 6.9], "900 K": [0.007, 0.07, 0.68, 5.6]}, "third": {"300 K": [0.0088, 0.087, 0.79, 4.7], "600 K": [0.0053, 0.053, 0.51, 4.2], "900 K": [0.0043, 0.043, 0.42, 3.9]}}, "undoped_seebeck_coefficient_microvolt_per_K": {"900 K": -574}, "undoped_seebeck_coefficient_with_scattering_by_density_of_states_microvolt_per_K": {"900 K": -840}, "undoped_seebeck_coefficient_by_axis_microvolt_per_K": {"best conducting": {"900 K": -538}, "second": {"900 K": -762}, "third": {"900 K": -363}}, "undoped_conductivity_over_relaxation_time_1e18_per_ohm_m_s": {"900 K": 0.00083}, "undoped_conductivity_over_relaxation_time_by_axis_1e18_per_ohm_m_s": {"best conducting": {"900 K": 0.0011}, "second": {"900 K": 0.00082}, "third": {"900 K": 0.00054}}, "undoped_carriers_of_each_sign_per_cm3": {"900 K": 1.7e+16}, "fermi_level_below_the_valence_band_top_eV": {"300 K": [-0.11, -0.05, 0.01, 0.11], "600 K": [-0.31, -0.19, -0.07, 0.08], "900 K": [-0.52, -0.35, -0.17, 0.03]}, "conductivity_mass_in_electron_masses": {"300 K": [1.4, 1.4, 1.5, 2.4], "600 K": [2.3, 2.3, 2.4, 3.0], "900 K": [3.2, 3.2, 3.3, 3.8]}, "seebeck_mass_in_electron_masses": {"300 K": [2.3, 2.3, 2.5, 3.0], "600 K": [2.8, 2.8, 2.8, 2.9], "900 K": [2.8, 2.8, 2.8, 2.7]}, "highest_power_factor_over_relaxation_time_1e10_W_per_m_K2_s": {"300 K": 11, "600 K": 20, "900 K": 25}, "doping_at_that_power_factor_per_cm3": {"300 K": 4e+20, "600 K": 7e+20, "900 K": 1e+21}, "seebeck_coefficient_at_that_power_factor_microvolt_per_K": {"300 K": 141, "600 K": 174, "900 K": 182}, "gap_of_these_bands_eV": 1.5}, "structure": {"cell": {"a": 6.701, "b": 11.339, "c": 7.848, "beta": 114.13}, "sites": [["Ag", "4a", 0, 0.0195, 0], ["Hg", "4a", 0.0231, 0.3189, 0.5332], ["As", "4a", 0.0278, 0.3528, 0.0485], ["S", "4a", 0.3953, 0.375, 0.1936], ["S", "4a", 0.4268, 0.0093, 0.1742], ["S", "4a", 0.469, 0.2855, 0.7377]], "relaxed_in": "r²SCAN", "starting_structure": "a measured one from the Crystallography Open Database"}, "ground_state": {"method": "r²SCAN", "program": "dft", "energy_above_hull_meV_per_atom": 4, "magnetic_order": "none"}, "notes_on_the_results": {"notes": ["The bands have a gap of 1.50 eV, against a gap of 1.51 eV without spin–orbit coupling.", "Within 0.3 eV of their top, the valence bands have maxima at a point near k = (0.07, 0.99, 0.23) (2 valleys), at Γ (one valley, in one spin–orbit branch, 0.07 eV lower), at a point near k = (0.08, 0, 0.35) (2 valleys, in one spin–orbit branch, 0.09 eV lower), at a point near k = (0.08, 0, 0.35) (2 valleys, in one spin–orbit branch, 0.10 eV lower) and further off at other points. Here k is in the reciprocal axes of the conventional cell. Valleys with a barrier of under 15 meV between them count as one. Where the coupling parts the spins, a valley that is named for a point may lie beside it.", "At 900 K and light doping, the undoped crystal's own electrons and holes shrink the second set's values, which then hang on the gap.", "The undoped values hang on the gap, and the coefficient above all on the assumption that electrons and holes have the same relaxation time. At 900 K they hold only for a perfect crystal, since a real one's defects can outnumber so few carriers. At 900 K the coefficient can be tens of μV/K off, since the sums count no state over 18 kT from the Fermi level. At 300 and 600 K the gap is too wide for the sums to give them.", "The highest power factor is sought among the dopings of 10¹⁷ to 10²¹ per cm³ that give the coefficient the carriers' own sign, and leave the Fermi level within 0.5 eV of the gap. At 900 K it is still rising at one of those limits."]}, "run_times": {"this_property": ["r²SCAN+SOC single point with band energies, 3 runs (12 atoms, 36 k-points): from 30 s (bands at 55 k-points) to 68 s (bands at 155 k-points) on 16 vCPUs (AMD EPYC), summing to 2.6 min.", "BoltzTraP2, band interpolation and Boltzmann transport (12 atoms, 16 bands, 250 irreducible k-points): 11 s on 4 vCPUs (Intel Xeon).", "BoltzTraP2, band interpolation and search for valleys (12 atoms, 16 bands, 250 irreducible k-points): 5 s on 4 vCPUs (Intel Xeon).", "Together these used 43 vCPU-minutes."]}}